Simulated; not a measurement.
{"formula": "Ba3AlO5", "space_group": "I4/mcm", "property": "Bader charges", "method": {"name": "r²SCAN, with Bader's analysis of the density", "program": "our DFT code", "known_error": "In our tests on over 100 crystals, our DFT code's and VASP's mean charges of an element differed by 0.01 e in the median, and by about 0.3 e at most, in perchlorates, where our DFT code's match a calculation with all the electrons."}, "notes": ["Sites are numbered by element in the order of the structure's list, and are given only where an element's atoms differ by 0.05 e or more.", "A Bader charge is not an oxidation state: in a salt it's usually smaller, and in an alloy it also counts how the atoms share the space.", "Our own script averages the atoms' charges, and gives any maximum of the density on a bond between two like atoms of a non-metal or metalloid to those atoms.", "Electrons between the atoms, as in an electride, count as an atom's unless the density has a maximum there.", "The remaining notes are on the crystal's structure and ground state.", "Without a U, r²SCAN can turn an insulating oxide or halide with moments into a metal.", "r²SCAN can give a metal moments that are too large, or that the real one lacks, and can choose the wrong order."], "structure": {"cell": {"a": 7.229, "c": 11.661}, "sites": [["Ba", "4a", 0, 0, 0.25], ["Ba", "8h", 0.177, 0.677, 0], ["Al", "4b", 0, 0.5, 0.25], ["O", "4c", 0, 0, 0], ["O", "16l", 0.1345, 0.6345, 0.3449]], "relaxed_in": "r²SCAN", "starting_structure": "a calculated one from the Alexandria database"}, "values": {"mean_charges_e": {"Ba": 1.56, "Al": 2.53, "O": -1.44}, "charges_of_unlike_sites_e": {"O1": -1.2, "O2": -1.5}, "mean_basin_volumes_Å3": {"Ba": 22.9, "Al": 3.5, "O": 16.0}}, "ground_state": {"method": "r²SCAN", "program": "our DFT code", "energy_above_hull_meV_per_atom": 55, "magnetic_order": "ferromagnetic"}, "run_times": {"this_property": ["Our DFT code, r²SCAN single point with Bader charges (18 atoms, 400 k-points, spin-polarised): 29 s on 16 vCPUs (AMD EPYC)."]}}